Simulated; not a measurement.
{"formula": "Rb2CaH4", "space_group": "I4/mmm", "property": "spin–orbit splittings at the band edges", "method": {"name": "r²SCAN with spin–orbit coupling", "program": "dft", "known_error": "In our tests on 11 semiconductors with no atom heavier than tellurium, r²SCAN's split-off energies were typically 5% under the measured ones (in Carrier and Wei, arXiv:cond-mat/0403409), while its gaps are usually too narrow, and its spin splittings have had only one test against measurement (Sakano et al., arXiv:1205.3005)."}, "notes": ["The bands, and so the gap, were made self-consistent with spin–orbit coupling, with no atom moved.", "The crystal has an inversion, which with time reversal keeps every level twofold, so no band's spins are split.", "Coordinates of k are in the reciprocal axes of the conventional cell.", "The remaining notes are on the crystal's structure and ground state.", "The gap in r²SCAN is typically 20 to 30% too narrow, by our tests."], "values": {"r²SCAN_gap_without_the_coupling_eV": 3.77, "r²SCAN_gap_with_the_coupling_eV": 3.77, "valence_top_at": "near k = (0.44, 0, 0.06)", "conduction_bottom_at": "zone-boundary point k = (0.5, 0, 0.5)", "valence_spin_splitting_meV": 0, "valence_spin_splitting_coefficient_α_eV_Å": 0, "conduction_spin_splitting_meV": 0, "conduction_spin_splitting_coefficient_α_eV_Å": 0}, "structure": {"cell": {"a": 4.481, "c": 14.778}, "sites": [["Rb", "4e", 0, 0, 0.3524], ["Ca", "2a", 0, 0, 0], ["H", "4c", 0, 0.5, 0], ["H", "4e", 0, 0, 0.1558]], "relaxed_in": "r²SCAN", "starting_structure": "a measured one, of the deuterated compound, from the Crystallography Open Database"}, "ground_state": {"method": "r²SCAN", "program": "dft", "energy_above_hull_meV_per_atom": 4, "magnetic_order": "none"}, "notes_on_the_results": {"notes": ["Without the coupling, neither edge is a threefold level that lies clear of the other bands, so no split-off energy is given."]}, "run_times": {"this_property": ["r²SCAN+SOC single point with band energies (7 atoms, 75 k-points, with a search for the band edges over many further k-points): 6 s on 16 vCPUs (AMD EPYC)."]}}